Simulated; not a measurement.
{"formula": "Sr7CaMnTi7O24", "space_group": "R3m", "property": "band gap", "method": {"name": "HSE06, without phonons or spin–orbit coupling", "program": "dft", "known_error": "In our tests on 44 magnetic insulators of 3d metals, HSE06 missed the measured gap, mostly an edge of absorption, by 0.7 eV on average, and was usually too wide."}, "notes": ["Excitations within a partly filled d shell can absorb light far below this gap.", "The remaining notes are on the crystal's structure and ground state.", "r²SCAN+U can choose the wrong magnetic order, or give one to a crystal that really has none."], "caution": "The crystal's structure or ground state is in some doubt; see the notes after the results.", "structure": {"cell": {"a": 11.001, "c": 13.478}, "sites": [["Sr", "3a", 0, 0, 0], ["Sr", "9b", 0.1661, 0.8339, 0.3315], ["Sr", "9b", 0.1675, 0.8325, 0.8326], ["Ca", "3a", 0, 0, 0.49], ["Mn", "3a", 0, 0, 0.2496], ["Ti", "3a", 0, 0, 0.7471], ["Ti", "9b", 0.1661, 0.8339, 0.5813], ["Ti", "9b", 0.1669, 0.8331, 0.0821], ["O", "9b", 0.0821, 0.9179, 0.1683], ["O", "9b", 0.0834, 0.9166, 0.6668], ["O", "9b", 0.2496, 0.7504, 0.5004], ["O", "9b", 0.2525, 0.7475, 1.0003], ["O", "18c", 0.0007, 0.2514, 1.0002], ["O", "18c", 0.0858, 0.4187, 0.1665]], "relaxed_in": "r²SCAN+U (U = 1.7 eV on Mn and 1.4 eV on Ti)", "starting_structure": "a calculated one from the Materials Project"}, "values": {"band_gap_eV": 3.28, "gap_type": null, "least_direct_gap_eV": null, "sizes_of_the_largest_moments_within_atomic_spheres_μB": {"Mn": 2.6}}, "ground_state": {"method": "r²SCAN+U", "program": "dft", "energy_above_hull_meV_per_atom": 10, "band_gap_eV": 2.16, "magnetic_order": "antiferromagnetic"}, "notes_on_the_results": {"notes": ["Whether the gap is direct is left open, since the calculated cell, of 80 atoms, is nearly 16 copies of a smaller one, whose bands it folds together.", "The remaining notes are on the crystal's structure and ground state.", "In rougher runs, whose k-points may differ, another magnetic order lies only 2.0 meV per Mn above the one that is given, and has a gap in r²SCAN+U that is about 0.4 eV narrower."]}, "run_times": {"this_property": ["HSE06 single point (80 atoms, 9 k-points, spin-polarised): 3.2 min on 32 vCPUs (Intel Xeon)."]}}